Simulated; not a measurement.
{"formula": "NiFeTeO6", "space_group": "P4_2nm", "property": "infrared spectrum", "method": {"name": "PBEsol+U (U = 3.5 eV on Fe and 6.2 eV on Ni), from the harmonic vibrations at Γ and the Born charges", "program": "dft", "known_error": "In our tests of r²SCAN on 200 measured infrared and Raman lines of 41 crystals, half of the frequencies were within 1.6% and nine in ten within 7%, soft ones worst, but no intensity was compared with a measurement; none of those tests was on a magnet or was in PBEsol+U."}, "notes": ["By symmetry, the optical modes are 3B1 + 9B2, seen in Raman spectra alone; 8A1 + 14E, seen in both Raman and infrared spectra; and 3A2, seen in neither.", "Only a few kinds of bond are examined in naming a mode's motion, so it may also stretch others.", "The lines are at their harmonic, transverse frequencies. Stability away from Γ wasn't calculated. Intensities are areas, averaged over directions and for a mole of the formula as it's written. A relative one has the largest as 100, and is null where symmetry forbids the line. Brackets give the direction of the field that is absorbed. Only the main shares of the kinetic energy are given.", "The values leave out spin–orbit coupling.", "The remaining notes are on the crystal's structure and ground state.", "In our tests on oxides, the gap in r²SCAN with a U missed measured ones by 0.5 eV on average, and was about as often too wide as too narrow.", "r²SCAN+U can choose the wrong magnetic order, or give one to a crystal that really has none."], "caution": "The crystal's structure or ground state is in some doubt; see the notes after the results.", "structure": {"cell": {"a": 4.607, "c": 8.942}, "sites": [["Ni", "2a", 0, 0, 0], ["Fe", "2a", 0, 0, 0.3323], ["Te", "2a", 0, 0, 0.665], ["O", "4c", 0.1914, 0.1914, 0.5043], ["O", "4c", 0.1893, 0.1893, 0.8325], ["O", "4c", 0.1991, 0.1991, 0.1667]], "relaxed_in": "r²SCAN+U (U = 2.4 eV on Ni and 2.5 eV on Fe)", "starting_structure": "a calculated one from the Alexandria database"}, "values": {"infrared_active_lines": 22, "strongest_line_cm-1": null}, "ground_state": {"method": "r²SCAN+U", "program": "dft", "energy_above_hull_meV_per_atom": 49, "magnetic_order": "antiferromagnetic", "kind_of_order_is_decided_in_this_method": false}, "notes_on_the_results": {"notes": ["In r²SCAN+U the gap is under 0.3 eV, so the crystal was relaxed again in PBEsol+U, with a U of 3.5 eV on Fe and 6.2 eV on Ni. These results are for that crystal, and the structure that is given is the one from which it began. The new cell is 0.6% larger, and its gap on the k-mesh is 0.09 eV. In PBEsol+U the gap is only 0.06 eV, under our limit of 0.1 eV, below which the response to a field may not be converged. So the spectrum's numbers are only as calculated, and none but the number of lines counts as a value.", "The Born charges, as means over directions and each element's atoms, are 1.01 for Ni, 3.98 for Fe, 7.24 for Te and −2.04 for O. A line's dipole needn't follow from the mean Born charges, since their principal values run from 0.08 to 2.55 for Ni, from 2.44 to 6.25 for Fe, from 2.00 to 11.90 for Te and from −4.62 to −0.73 for O.", "The remaining notes are on the crystal's structure and ground state.", "The ground state's band edges weren't searched for again with spin–orbit coupling, so its gap with that may be too wide."]}, "run_times": {"this_property": ["PBEsol+U single point, 2 runs (36 atoms, 32 k-points, spin-polarised): 18 to 48 s each on 4 vCPUs (Intel Xeon).", "PBEsol+U single point (36 atoms, 243 k-points, spin-polarised): 35 s on 16 vCPUs (Intel Xeon).", "PBEsol+U search for the lowest filling of the orbitals (36 atoms, 9 k-points, spin-polarised, light settings): 32 s on 4 vCPUs (Intel Xeon).", "PBEsol+U relaxation, 2 runs (36 atoms, spin-polarised): 29 s (75 k-points, 7 steps) and 34 s (100 k-points, 4 steps) on 16 vCPUs (Intel Xeon).", "PBEsol+U single point with band energies, 3 runs (36 atoms, 243 k-points, spin-polarised): from 49 s (bands at 29 k-points) to 2.1 min (bands at 66 k-points) on 16 vCPUs (Intel Xeon), summing to 4.8 min.", "PBEsol+U DFPT Γ-point phonons, permittivity and Born charges with their ground state (36 atoms, 100 k-points, 300-point k-mesh for the density and further k-points of its own for the field's response, spin-polarised): 10 min on 32 vCPUs (Intel Xeon).", "Together these used 7.3 vCPU-hours."]}}